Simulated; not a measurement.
{"film": "amorphous In–Ga–Zn oxide (In:Ga:Zn = 4:2:3)", "defect": "an oxygen vacancy", "method": "Plane-wave PAW DFT in VASP 6.6.1, with the potentials In_d, Ga_d_GW, Zn, O and H, at 450 eV, in a periodic amorphous cell of about 72 metal atoms, made self-consistent at the one k-point (¼, ¼, ¼). Each run begins with a rough one in PBEsol, which in a charged cell gives a BRMIX warning, as it starts from neutral atoms. Every run is a single point at a structure that r²SCAN relaxed in our DFT code, in a cell that a learned potential had quenched. A defect's structure is a minimum from a search about one site. It needn't be the lowest there, nor its charge the stable one. The cell has one defect for about 100 O, and a uniform background cancels any charge. Its O are matched to the perfect film's by the least movement, which also names any vacant site, and a distance from the defect is from the nearest of that site and its H. r²SCAN and LAK are meta-GGAs, and HSE06 is a screened hybrid. A quadrupole coupling, as NMR sees it, is C_Q = eQV_zz/h, where V_zz is the largest principal value in size of the electric field gradient at the nucleus, with the atoms at rest and no spin. η is that tensor's asymmetry, from 0 to 1, and near 1 the sign of C_Q means little. Q is 2.85783 for ²H, −25.58 for ¹⁷O, 772 for ¹¹⁵In, 107 for ⁷¹Ga and 122 for ⁶⁷Zn, in mb (Pyykkö, Mol. Phys. 116, 1328, 2018), the last good to 8%. The cores are frozen, so their polarisation is left out. The atoms described are any H, any hydroxyl's O, the nearest metal to any H on metal and, where electrons are trapped, the nearby metal or pair of metals whose spheres gain most s electrons in r²SCAN. Beside an H, those must also match the metals that hold the electrons in our DFT code. If that leaves no O or no metal, the most changed one is added, which is that within 4 Å whose 1s level the defect moves most, up or down. In, Ga and Zn count as bonded to O within 2.65, 2.35 and 2.5 Å, and to H within 2.45, 2.2 and 2.25, and H to O within 1.3.", "film's_making": "The film is modelled by 6 cubic, periodic and stoichiometric cells of 168 atoms, with no surface and no hydrogen of their own. A learned potential cooled each from a melt, at 10 K/ps from 1,900 to 700 K, at no pressure. 2 more of this film's cells were dropped for beginning to crystallise. r²SCAN relaxed the cells to zero pressure, though a cube keeps a shear stress of about 1 GPa, and aged them: it put a vacancy (neutral, and +2) or a proton at each O, or a hydride beside each metal atom, relaxed, undid that and relaxed again, and kept any form that was over 0.04 eV lower with no O–O or metal–metal bond. A wider search can still find lower ones. A sputtered or ALD film isn't made so, and its structure may differ.", "known_errors": "Against PySCF's r²SCAN with all electrons in 11 small molecules, the gradients at In, Ga and Zn were on average 10 to 12% too small with the usual potentials, and 2 to 4% with semicore ones, which free the next s and p shells. With either they were about 4% too small at O, and 3% too large at H. In four cells of amorphous InGaZnO₄, semicore potentials raised In's by 10%, Ga's by 9% and Zn's by 4%. No value here is corrected for that. In five defects' cells with the usual potentials, a cutoff of 600 eV or four k-points moved an element's in r²SCAN by under 1% on average. No larger cell was tried, and no second code has repeated a film.", "lab_check": "Against seven measured couplings of Zn, Ga and O in crystalline oxides and hydroxides, r²SCAN's median miss was 20%, which misses our bar of 15%, LAK's 20% and HSE06's 18%. r²SCAN's were 20 to 26% too small at three Ga, 43% at the one Zn, and up to 17% too large at three O. With semicore potentials, which we tried afterwards, its median miss was 18%. We found none at In or H, or in a film.", "series": "Quadrupole couplings: oxygen vacancies in amorphous In–Ga–Zn oxide (In:Ga:Zn = 4:2:3)", "cell": {"name": "cell 5, site 96", "atoms_with_no_defect": "In32 Ga16 Zn24 O96", "side_Å": 12.91, "film's_density_g/cm³": 6.04}, "charge": "0", "metals_about_the_vacant_site_in_the_perfect_film": "In2Ga", "atoms_within_4_Å_of_the_defect_or_described_below,_by_their_numbers_in_this_cell,_xyz_in_Å": "the vacant site: 0.00 0.00 0.00; Ga 39: 1.33 0.18 0.54; In 19: -0.80 1.54 -0.60; In 16: -0.67 -2.17 0.40; O 96: 1.42 -1.67 0.87; O 162: 0.89 0.79 2.33; Zn 71: -1.05 0.38 2.42; O 76: -2.20 1.29 1.06; O 154: 2.32 -0.53 -1.43; O 106: 0.12 -2.46 -1.69; O 113: -2.38 0.54 -1.77; O 166: -0.78 -1.63 2.52; O 89: 0.76 2.32 -2.06; O 99: 2.86 1.41 0.42; O 97: -2.72 -1.79 0.33; O 161: 0.84 3.18 0.64; Zn 50: 2.14 -2.44 -1.05; O 121: -0.18 -0.01 -3.54; In 17: 1.76 0.66 -3.04; Ga 35: 2.15 2.76 -0.78; In 6: -3.69 0.05 -0.15; Ga 44: 1.20 2.61 2.44; Ga 45: -0.43 -1.80 -3.30", "about_this_form": ["In r²SCAN this form's highest filled level lies 0.3 to 0.7 eV under the conduction edge. "], "nuclei": [{"nucleus": "¹⁷O of atom 161", "is": "the most changed O within 4 Å", "neighbours_(and_how_many_O_each_metal_has)": "Ga at 1.92 Å (4 O), Zn at 1.94 Å (4 O), Ga at 1.98 Å (5 O), In at 2.63 Å (5 O)", "from_the_defect_Å": 3.35, "in_the_perfect_film": "Ga at 1.96 Å (4 O), Zn at 2.00 Å (4 O), Ga at 2.01 Å (5 O), In at 2.40 Å (6 O)", "moved_from_there_Å": 0.18, "in_the_perfect_film_in_r²SCAN": {"C_Q_MHz": -2.16, "η": 0.71}, "C_Q_MHz": {"r²SCAN": -2.75, "LAK": -2.67, "HSE06": -2.88}, "η": {"r²SCAN": 0.95, "LAK": 0.89, "HSE06": 0.95}}, {"nucleus": "¹¹⁵In of atom 19", "is": "a metal with a share of the trapped electrons", "neighbours": "O at 2.19, 2.20, 2.24, 2.28 and 2.63 Å; nearest metal Ga at 2.78 Å", "from_the_defect_Å": 1.84, "in_the_perfect_film": "O at 2.09, 2.13, 2.18, 2.21, 2.21 and 2.40 Å; nearest metal Ga at 3.20 Å", "moved_from_there_Å": 0.27, "s_electrons_gained_in_r²SCAN": 0.12, "in_the_perfect_film_in_r²SCAN": {"C_Q_MHz": 198, "η": 0.41}, "C_Q_MHz": {"r²SCAN": -227, "LAK": -241, "HSE06": -249}, "η": {"r²SCAN": 1.0, "LAK": 0.92, "HSE06": 0.96}}, {"nucleus": "⁷¹Ga of atom 39", "is": "a metal with a share of the trapped electrons", "neighbours": "O at 1.87, 1.94, 1.97 and 2.32 Å; nearest metal In at 2.78 Å", "from_the_defect_Å": 1.45, "in_the_perfect_film": "O at 1.83, 1.85, 1.88 and 1.89 Å; nearest metal Zn at 3.04 Å", "moved_from_there_Å": 0.47, "s_electrons_gained_in_r²SCAN": 0.07, "in_the_perfect_film_in_r²SCAN": {"C_Q_MHz": -13.5, "η": 0.79}, "C_Q_MHz": {"r²SCAN": -12.5, "LAK": -12.2, "HSE06": -12.8}, "η": {"r²SCAN": 0.78, "LAK": 0.9, "HSE06": 0.82}}], "other_atoms_within_4_Å": {"columns": "the atom (and its neighbours), its distance from the defect in Å, C_Q in MHz in the perfect film in r²SCAN, the same here in r²SCAN, LAK and HSE06, and η here in r²SCAN", "rows": ["In 16 (5 O, was 6 O) 2.31 -189 218 213 230 0.03", "O 96 (In2GaZn, was In2Ga2Zn) 2.35 -2.49 2.32 2.24 2.34 0.23", "O 162 (Ga2Zn) 2.62 3.47 3.06 2.85 3.27 0.73", "Zn 71 (4 O) 2.67 16.1 18.0 18.3 18.3 0.67", "O 76 (In2Zn2) 2.77 1.88 2.25 2.03 2.28 0.82", "O 154 (In2GaZn, was In2Zn) 2.78 3.51 -2.68 -2.57 -2.86 0.64", "O 106 (InGaZn2) 2.99 -4.53 -4.03 -3.86 -4.15 0.90", "O 113 (In3Zn) 3.01 -2.40 -2.27 -2.14 -2.29 0.63", "O 166 (In2Zn2) 3.10 -1.82 -1.88 -1.76 -2.00 0.60", "O 89 (In3Ga) 3.19 -2.40 -2.69 -2.59 -2.81 0.29", "O 99 (In2Ga2) 3.22 4.67 4.37 4.26 4.40 0.64", "O 97 (In2Ga) 3.27 4.91 5.34 4.94 5.60 0.30", "Zn 50 (5 O) 3.41 -18.1 19.2 19.6 19.0 0.60", "O 121 (InGaZn) 3.55 6.12 5.93 5.57 6.10 0.10", "In 17 (5 O) 3.57 170 165 -163 175 0.99", "Ga 35 (5 O) 3.59 9.2 9.1 8.9 9.3 0.85", "In 6 (6 O) 3.69 -145 -136 -135 -143 0.50", "Ga 44 (4 O) 3.78 14.4 11.1 11.2 11.3 0.22", "Ga 45 (4 O) 3.78 17.3 17.7 17.8 18.3 0.36"]}, "run_times": ["r²SCAN ground state, with core levels and field gradients, in VASP, 2 runs (167 to 168 atoms): 479 to 657 s each on 16 vCPUs (AMD EPYC, Intel Xeon).", "LAK ground state, with core levels and field gradients, in VASP (167 atoms): 672 s on 16 vCPUs (Intel Xeon).", "HSE06 ground state, with core levels and field gradients, in VASP (167 atoms): 2,871 s on 16 vCPUs (Intel Xeon)."]}